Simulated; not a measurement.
{"formula": "YPdSi", "space_group": "Pmmn", "property": "optical response and colour of a metal", "method": {"name": "r²SCAN", "program": "dft", "known_error": "In our tests on 21 metals, its reflectance near 633 nm missed the measured one by 4 percentage points in the median, but by 19 to 28 in copper, TiN and AuAl₂, and in an earlier test by 38 in VN."}, "notes": ["The spectrum is that of independent particles, without local fields or spin–orbit coupling. The free electrons' damping isn't calculated, but taken as 0.1 eV. The transitions between bands are smeared by 0.1 eV, and their lifetimes, which would smooth peaks and dips, are left out.", "A reflectance is a flat surface's at normal incidence, and the colour is that of its mirror reflection in daylight. They and ε are means over polarisations. The film is free-standing and has that mean ε, and the sunlight is AM1.5G. The sphere is far smaller than the wavelength, and a value for a range is a mean over photon energy. The dip is the lowest clear local minimum from 390 to 750 nm, and its place is only rough.", "The lowest plasmon is taken as the first energy at which ε₁ rises through zero with an ε₂ under 2, or under 5 if that zero is sharp. The strongest peak of energy loss can lie far higher. Over 8 eV ε₁ often grazes zero, so the plasmon can be many eV wide, and another zero could have counted. Its energy hasn't been tested against measurement."], "structure": {"origin_choice": 2, "cell": {"a": 4.322, "b": 13.996, "c": 7.437}, "sites": [["Y", "2a", 0.25, 0.25, 0.1995], ["Y", "2b", 0.25, 0.75, 0.2081], ["Y", "4e", 0.25, 0.002, 0.2891], ["Pd", "4e", 0.25, 0.1419, 0.5762], ["Pd", "4e", 0.25, 0.5947, 0.9186], ["Si", "4e", 0.25, 0.1036, 0.9077], ["Si", "4e", 0.25, 0.6576, 0.5904]], "relaxed_in": "r²SCAN", "starting_structure": "a calculated one from the Materials Project"}, "values": {"unscreened_plasma_energy_of_free_electrons_eV": 3.15, "least_unscreened_plasma_energy_over_polarisations_eV": 2.59, "polarisation_of_plasmon_and_onset": "along a", "lowest_plasmon_eV": 15.56, "interband_onset_eV": null, "reflectance_percent": {"450 nm": 48, "550 nm": 47, "633 nm": 44, "650 nm": 45}, "permittivity_at_633_nm": {"ε1": 4.9, "ε2": 15}, "dip_in_reflectance": {"wavelength_nm": 510, "reflectance_percent": 44}, "interband_ε2": {"0.5 eV": 38, "0.75 eV": 27, "1 eV": 20, "1.25 eV": 19, "1.5 eV": 17, "2 eV": 15, "3 eV": 12, "5 eV": 9.3}, "colour_CIELAB": {"L*": 73, "a*": 0, "b*": -1, "C*": 1}, "sunlight_absorbed_by_an_opaque_piece_percent": 51, "daylight_through_a_10_nm_film_percent": 29, "width_of_hyperbolic_range_eV": 0.0, "absorption_of_a_small_sphere_in_water_um2_per_um3": {"400 to 700 nm": 15, "700 to 1350 nm": 6.8}, "mean_interband_ε2_from_800_to_2500_nm": 23}, "ground_state": {"method": "r²SCAN", "program": "dft", "energy_above_hull_meV_per_atom": 0, "magnetic_order": "none"}, "notes_on_the_results": {"notes": ["The free electrons' plasma energy is 3.15 eV (3.9 along a, 2.8 along b and 2.6 along c). The plasmon is given for light polarised along a, where the crystal conducts best. That polarisation's ε₁ first rises through zero at 1.20 eV, but with an ε₂ of 14 that is too damped to count as a plasmon. The lowest zero that is sharp, or has little loss, is the plasmon at 15.56 eV.", "For light polarised along a, the ε₂ of the transitions between bands is already over 1 at 0.3 eV, the lowest energy that is looked at, so no onset is given. A clear window, in which it stays under 1 just above the plasmon, is looked for only where the plasmon lies under 5 eV.", "At 633 nm, depending on the polarisation, it reflects 40% along a, 47% along b and 46% along c, a contrast of 8 points by the unrounded values.", "The absorption of a small sphere of it in water has no strong, clear peak between 0.5 and 5 eV, but rises to 49 μm² per μm³ by 5 eV. The sphere's plasmon needs ε₁ near −3.5 and a small ε₂.", "From 2.69 eV to 3.52 eV, ε₁ is negative for one polarisation and positive for another, and that is the widest of several such stretches. But to count as hyperbolic it has to be larger in size than ε₂ in both, and no such range is 0.05 eV wide. Within that stretch it comes nearest at 2.80 eV, where ε is 4.3 + 12i along a, −2.1 + 13i along b and −1.1 + 16i along c."]}, "run_times": {"this_property": ["r²SCAN single point with independent-particle optics (24 atoms, 150 k-points, 210 empty bands): 44 min on 16 vCPUs (AMD EPYC)."]}}